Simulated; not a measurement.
{"formula": "LaRu4P12", "space_group": "Im-3", "property": "the elastic constants, and the bulk, shear and Young's moduli, in a hybrid", "method": {"name": "small strains in a hybrid, starting from the crystal as relaxed in B3LYP", "program": "dft", "run_in": "B3LYP", "in_general": "The crystal is strained slightly along each independent direction, in the hybrid that relaxed it and its own magnetic order. Each cell's atoms are relaxed on a coarse k-mesh, and r²SCAN's change of stress on a fine one corrects for that, except in a magnetic or correlated insulator, or where a strain nearly closes r²SCAN's gap. The moduli are Hill's means at 0 K. The DFT code relaxes the crystal and each strained cell's atoms, and gives the stresses. Our own scripts combine them and fit the constants.", "caveats": ["Those differ slightly, which adds to the error of any difference between the runs, and can by itself fail a check."]}, "caution": "Some of these results are doubtful; see the notes after them.", "structure": {"cell": {"a": 8.165}, "sites": [["La", "2a", 0, 0, 0], ["Ru", "8c", 0.25, 0.25, 0.25], ["P", "24g", 0, 0.1426, 0.3589]], "relaxed_in": "B3LYP", "starting_structure": "a calculated one from the Materials Project"}, "values": {"bulk_modulus_in_GPa": 157, "shear_modulus_in_GPa": 104, "Young's_modulus_in_GPa": 256}, "notes_on_the_results": {"notes": ["The DFT code strained the relaxed crystal in B3LYP. Its largest moment is 0.02 μB. Its stresses are corrected for a coarse k-mesh by runs of r²SCAN. r²SCAN has next to no gap there, so a second coarse mesh checks that correction. With unscreened exchange a metal's shear constants may be further off.", "Elastic constants in GPa (atoms relaxed under strains of about 2%): C₁₁ = 285, C₁₂ = 93.8, C₄₄ = 111.", "A polycrystal, by Hill's mean: bulk modulus 157 GPa, shear modulus 104 GPa, Young's modulus 256 GPa, Poisson's ratio 0.23.", "With 64 k-points on the coarse mesh in place of 32, the bulk and shear moduli are 157 and 105 GPa, and single strains' stiffnesses move by up to 4%.", "Held at B3LYP's lattice and not its own, and with its atoms relaxed, r²SCAN gives a bulk modulus of 151 GPa and a shear modulus of 105 GPa."], "on_the_method": {"caveats": ["The DFT code strained the relaxed crystal in B3LYP. Its largest moment is 0.02 μB. Its stresses are corrected for a coarse k-mesh by runs of r²SCAN.", "r²SCAN has next to no gap there, so a second coarse mesh checks that correction. With unscreened exchange a metal's shear constants may be further off.", "With 64 k-points on the coarse mesh in place of 32, the bulk and shear moduli are 157 and 105 GPa, and single strains' stiffnesses move by up to 4%."]}}, "run_times": {"this_calculation": ["r²SCAN relaxation in a fixed cell for the elastic constants, 3 runs (17 atoms, 8×8×8 k-mesh, spin-polarised): from 52 s (4 steps) to 6.5 min (5 steps) on 16 vCPUs, summing to 10 min.", "B3LYP relaxation in a fixed cell for the elastic constants, 3 runs (17 atoms, 32 k-points, spin-polarised): from 2.6 min (3 steps) to 5.2 min (5 steps) on 16 vCPUs (AMD EPYC), summing to 13 min.", "r²SCAN single point for the elastic constants, 5 runs (17 atoms): from 5 s (32 k-points) to 8 s (4×4×4 k-mesh) on 4 vCPUs (AMD EPYC), summing to 33 s.", "r²SCAN single point for the elastic constants, 3 runs (17 atoms, 8×8×8 k-mesh): 5 to 17 s each on 16 vCPUs (AMD EPYC), summing to 35 s.", "B3LYP single point for the elastic constants, 2 runs (17 atoms, 4×4×4 k-mesh): 1.9 to 2.0 min each on 16 vCPUs (AMD EPYC).", "Together these used 7.4 vCPU-hours."]}}